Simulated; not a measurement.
{"formula": "NiSbO2Cl", "space_group": "P2_1/m", "property": "effective masses", "method": {"name": "r²SCAN+U+rVV10 without spin–orbit coupling or phonons, as the bare bands' conductivity masses, averaged over each edge's carriers at 300 K", "program": "The DFT code and BoltzTraP2 26.3.1"}, "notes": ["The layers lie in the bc plane.", "By the lengths of its bonds it only just counts as layered, so the mass within its layers needn't be that of separate sheets.", "A carrier's mass is the harmonic mean over directions.", "The distance to the next band is the least at one k-point, among the states within 0.1 eV of the edge.", "The masses are averaged over magnetic domains.", "The moments are held in their order, which a real crystal may have lost at 300 K. Another order, even of nearly the same energy, can halve or double a heavy mass.", "These masses can depend strongly on the U, and with the same U two codes differed by a quarter in one of our tests. Real carriers in such a crystal may hop as small polarons, which are left out.", "The remaining notes are on the crystal's structure and ground state.", "In our tests on oxides of divalent Mn or Ni, the gap in r²SCAN with a U was mostly too narrow, by up to 1.8 eV.", "r²SCAN+U+rVV10 can choose the wrong magnetic order, or give one to a crystal that really has none."], "caution": "Some of these results are doubtful; see the notes after them.", "structure": {"cell": {"a": 5.42, "b": 4.043, "c": 7.142, "beta": 86.09}, "sites": [["Ni", "2e", 0.073, 0.25, 0.1289], ["Sb", "2e", 0.2193, 0.25, 0.6036], ["O", "2e", 0.0144, 0.25, 0.8505], ["O", "2e", 0.9421, 0.25, 0.4062], ["Cl", "2e", 0.4871, 0.25, 0.1779]], "relaxed_in": "r²SCAN+U+rVV10 (U = 2.4 eV on Ni)", "starting_structure": "a calculated one from the Alexandria database"}, "values": {"electron_mass_mₑ": 8.2, "electron_masses_by_direction_mₑ": {"at 22° from a": 4.5, "at 12° from [10−1]": 10, "along b": 22}, "electron_mass_within_layers_mₑ": 12, "electron_density_of_states_mass_mₑ": 9.9, "effective_density_of_conduction_states_at_300_K_per_cm3": 7.9e+20, "distance_to_the_next_conduction_band_of_its_spin_eV": 0.01, "hole_mass_mₑ": 1.1, "hole_masses_by_direction_mₑ": {"at 11° from c": 0.55, "along b": 1.1, "at 11° from the normal to the bc plane": 8.1}, "hole_mass_within_layers_mₑ": 0.75, "hole_density_of_states_mass_mₑ": 1.8, "effective_density_of_valence_states_at_300_K_per_cm3": 6e+19, "distance_to_the_next_valence_band_of_its_spin_eV": 0.19}, "ground_state": {"method": "r²SCAN+U+rVV10", "program": "dft", "energy_above_hull_meV_per_atom": 77, "magnetic_order": "antiferromagnetic"}, "notes_on_the_results": {"notes": ["The magnetic cell is twice as large as the crystal's primitive cell. That folds the bands, so the next band can be the same one, brought from another wavevector.", "A check of the slopes at some points suggests that the interpolation makes the electrons about 8% too heavy."], "on_the_method": {"known_error": "We have no test on magnets or on bands as narrow as its electrons', whose masses depend strongly on the functional and the U, and whose real carriers often hop as small polarons."}}, "run_times": {"this_property": ["r²SCAN+U+rVV10 single point with band energies, 6 runs (20 atoms, 144 k-points, spin-polarised): from 54 s (bands at 1 k-point) to 3.2 min (bands at 289 k-points) on 16 vCPUs (Intel Xeon), summing to 11 min.", "BoltzTraP2, band interpolation and Boltzmann transport (20 atoms, 12 bands, 607 irreducible k-points): 8 s on 4 vCPUs (AMD EPYC).", "Together these used 2.9 vCPU-hours."]}}